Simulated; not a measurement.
{"formula": "V3Co3Ga2", "space_group": "Pn-3m", "property": "magnetic ground state among collinear orders", "method": {"name": "r²SCAN", "program": "dft", "known_error": "On metals of V to Ni other than oxides and halides in our tests, it told rightly whether a magnet has a net moment or is an antiferromagnet in 82 of 96, made strong magnets' net moments 14% too large on average, and gave moments to 13 of 22 that have no magnetic order. Its competing phases and elements may have used any of our builds. Put on one zero, their energies agreed within 0.13 meV per atom in nine of ten, but about one magnetic run in fifty ended in another state."}, "notes": ["The moments are spins alone, and a site's is that within a sphere whose radius is about 0.4 of its atom's shortest bond.", "A label such as V1 counts that element's sites, in the structure's order.", "The polarisation is averaged over about 0.1 eV.", "Moments that are too large can reverse the polarisation's sign, as they do in iron.", "r²SCAN puts the magnetic metals Cr, Fe and Co too low in energy beside many of their compounds, so one that has been made can seem unstable, most of all where that element is among its competing phases.", "In our tests r²SCAN made most magnetic metals' net moments too large, a few by over half. A weak moment can be several times too large, and even a large one may not be real."], "caution": "Some of these results are doubtful; see the notes after them.", "values": {"magnetic_order": "ferrimagnetic", "kind_of_order_is_decided_in_this_method": true, "net_moment_μB_per_formula_unit": 2.63, "magnetisation_T": 0.32, "site_moments_μB": {"V1": 0.35, "V2": -0.26, "Co": 1.04}, "spin_polarisation_at_fermi_level_percent": 23, "list_of_orders": [{"order": "parallel spins on Co with V2 opposed", "energy_meV_per_magnetic_atom": 0}, {"order": "spins opposed in 5/6 of the Co–V1 pairs at 2.89 Å and 1/6 of the Co–Co pairs at 2.89 Å (0.9 μB on V)", "energy_meV_per_magnetic_atom": 6.8}, {"order": "spins opposed in 1/3 of the Co–V1 pairs at 2.89 Å and 1/3 of the Co–Co pairs at 2.89 Å", "energy_meV_per_magnetic_atom": 36}]}, "structure": {"origin_choice": 2, "cell": {"a": 5.777}, "sites": [["V", "2a", 0.25, 0.25, 0.25], ["V", "4b", 0, 0, 0], ["Co", "6d", 0.25, 0.75, 0.75], ["Ga", "4c", 0.5, 0.5, 0.5]], "relaxed_in": "r²SCAN", "starting_structure": "a calculated one, made by putting other elements into a structure from the Materials Project or the Crystallography Open Database and relaxing it with the learned potential PET-OMat"}, "ground_state": {"method": "r²SCAN", "program": "dft", "energy_above_hull_meV_per_atom": 51}, "notes_on_the_results": {"notes": ["By their coarse meshes of k-points, the list's energies can be several meV off.", "This is the lowest state found from nine collinear starts. The list's distances and energies, per Co, are from rougher runs with fewer k-points, on the structure relaxed from parallel spins. With the two compared states relaxed and with the full k-points, the best other state whose large spins aren't parallel lies 4.0 meV per Co higher. The best other state turns over less often than the simplest orders do, as with two layers up and two down, or unevenly, as with one spin in four. Against parallel spins, the lowest of the simplest lies at +34 meV per Co with the full k-points. The list leaves out further states, from +70 up."]}}